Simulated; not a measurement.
{"material": "ZnO with Ca on 8.33% of the cation sites, as a (0001) film at +2% biaxial strain", "wanted": "its permittivity, stiffness and piezoelectric constants", "series": ["ZnO with 4 X on cation sites, in a cell of 48 formula units, as a film at +2% strain: the element X changes", "ZnO with 4 Ca on cation sites, in a cell of 48 formula units, as a film: the strain changes", "ZnO with n Ca on cation sites, in a cell of 48 formula units, as a film at +2% strain: the number n changes"], "method": "Plane-wave PAW DFT in our DFT code, at 0 K, in a neutral periodic cell of 48 formula units, Zn44Ca4O48, with a smooth cutoff centred at 570 eV (510 in HSE06). Structures were searched with the learned potential PET-MAD, and relaxed on the forces of r²SCAN+rVV10. The cations are in one fixed quasi-random arrangement. The film is a bulk cell with no surfaces, whose plane is held at this strain from the same composition's stress-free wurtzite phase (positive is tensile). Its height is free. Values in r²SCAN, PBEsol and LDA are each relaxed again in that functional, on its own lattice. Gaps are between the last filled and the first empty level on four k-points that include Γ, after a search for lower electronic states, and HSE06's are on the r²SCAN+rVV10 structures. Optical permittivities and Born charges are by perturbation theory, on k-points that our DFT code refines. The ions' harmonic response, the stiffness and the Berry phases are by finite differences on a shifted 2×2×2 k-mesh.", "definitions": "Permittivities are relative and at fixed strain, stiffnesses are at fixed field, and piezoelectric constants are the proper ones. All are those of one domain, with no part from moving walls, hopping defects or a change of phase. Axis 3 is c, from a cation to the anion that it bonds along c, and the tensors are averaged about it. d33f = e33/C33 and e31f = e31 − e33·C13/C33 are a clamped film's, kt² = e33²/(e33² + ε₀·ε33·C33), and the sound speed is the longitudinal one at open circuit. Stiffnesses are the slopes of the stress in the strained state, and C13 is that of σ3. The effective polar frequency is that at which one vibration with all the Born charges' strength would give the ions' part of the permittivity. The shifts are means along axis 3, for a field or a strain along it, and linearity is tested only there. Coordinations are Hoppe's effective ones.", "known_errors": ["Mean errors of r²SCAN+rVV10 against measurements at room temperature, with marks that were set beforehand: undoped wurtzites' stiffness, 5% on 15 values (mark 10%); undoped wurtzites' piezoelectric constants, 17% on 6 values (mark 20%); undoped wurtzites' static permittivity, 8% on 5 values (mark 15%); d33 in wurtzite alloys other than AlScN, 57% on 4 values (mark 30%), which misses; their gain in d33, 37% on 6 changes with doping (mark 50%); wurtzites' optical permittivity, 12% on 11 values (mark 10%) and 37% on 5 changes with doping (mark 50%), which misses.", "For ZnO and its alloys alone, the sizes were off by these amounts: static permittivity +12 to +18% (2 values); constants e +9 to +43% (3 values); constants d +71 to +122% (2 values); stiffness −19 to +14% (5 values); optical permittivity +13 to +20% (7 values).", "Most alloys' measured values are films' or resonators', and laboratories differ by up to about half, so that error may not all be the method's. Strained films, GaN's piezoelectric constants and hosts other than AlN, GaN and ZnO weren't checked against measurements.", "Against denser k-meshes, in three alloys, the semilocal permittivities, stiffnesses and e33 moved by 0.2% at most, and the shears' e by under 2%.", "In 8 polar cells VASP, along our DFT code's patterns of shifts, differed on average by 12.6% in the ions' part of ε33, 1.2% in e33 and 0.3% in C33.", "In 12 nitride alloys, the standard deviation between two or three quasi-random arrangements was 0 to 8% in e33, 1 to 12% in d33f and 0 to 5% in ε33."], "phases": {"wurtzite": {"static_permittivity_33": {"r²SCAN+rVV10": 10.44, "r²SCAN": 10.54, "PBEsol": 11.5, "LDA": 10.82}, "static_permittivity_11": {"r²SCAN+rVV10": 8.92, "r²SCAN": 9.08, "PBEsol": 10.02, "LDA": 9.38}, "optical_permittivity_33": {"r²SCAN+rVV10": 4.24, "r²SCAN": 4.2, "PBEsol": 4.93, "LDA": 4.78}, "optical_permittivity_11": {"r²SCAN+rVV10": 4.25, "r²SCAN": 4.21, "PBEsol": 4.91, "LDA": 4.77}, "e33_C_per_m2": {"r²SCAN+rVV10": 1.84, "r²SCAN": 1.77, "PBEsol": 1.75, "LDA": 1.84}, "e31_C_per_m2": {"r²SCAN+rVV10": -0.52, "r²SCAN": -0.47, "PBEsol": -0.47, "LDA": -0.52}, "e15_C_per_m2": {"r²SCAN+rVV10": -0.4, "r²SCAN": -0.38, "PBEsol": -0.38, "LDA": -0.42}, "d33f_pm_per_V": {"r²SCAN+rVV10": 12.07, "r²SCAN": 11.64, "PBEsol": 11.7, "LDA": 11.3}, "e31f_C_per_m2": {"r²SCAN+rVV10": -1.79, "r²SCAN": -1.65, "PBEsol": -1.62, "LDA": -1.77}, "thickness_coupling_kt2_percent": {"r²SCAN+rVV10": 19.4, "r²SCAN": 18.1, "PBEsol": 16.7, "LDA": 17.8}, "C33_GPa": {"r²SCAN+rVV10": 153, "r²SCAN": 152, "PBEsol": 149, "LDA": 163}, "C11_GPa": {"r²SCAN+rVV10": 195, "r²SCAN": 192, "PBEsol": 186, "LDA": 205}, "C12_GPa": {"r²SCAN+rVV10": 122, "r²SCAN": 115, "PBEsol": 111, "LDA": 125}, "C13_GPa": {"r²SCAN+rVV10": 106, "r²SCAN": 101, "PBEsol": 98, "LDA": 111}, "C44_GPa": {"r²SCAN+rVV10": 41, "r²SCAN": 42, "PBEsol": 39, "LDA": 41}, "sound_speed_along_c_km_per_s": {"r²SCAN+rVV10": 5.93, "r²SCAN": 5.91, "PBEsol": 5.79, "LDA": 5.97}, "gap_eV": {"r²SCAN+rVV10": 1.47, "r²SCAN": 1.51, "PBEsol": 1.0, "LDA": 1.09, "HSE06": 2.79}, "lattice_constants_A": {"r²SCAN+rVV10": [3.337, 5.074], "r²SCAN": [3.347, 5.095], "PBEsol": [3.338, 5.102], "LDA": [3.295, 5.035]}, "what_explains_them_in_r²SCAN+rVV10": {"c_over_a": 1.521, "mean_u": 0.3964, "least_and_most_buckling_of_a_column_A": [0.39, 0.56], "volume_per_cation_site_A3": 24.46, "density_g_per_cm3": 5.381, "by_element": {"Zn": {"coordination": 4.0, "bond_A": 1.984, "bader_charge_e": 1.28, "born_charge_11_33_e": [2.1, 2.1], "shift_against_O_pm_per_MV_per_cm": 0.37, "shift_against_O_pm_per_percent_of_strain": 1.54}, "Ca": {"coordination": 4.2, "bond_A": 2.225, "bader_charge_e": 1.54, "born_charge_11_33_e": [2.25, 2.4], "shift_against_O_pm_per_MV_per_cm": 0.62, "shift_against_O_pm_per_percent_of_strain": 3.51}, "O": {"coordination": 3.9, "bond_A": 1.993, "bader_charge_e": -1.3, "born_charge_11_33_e": [-2.11, -2.13]}}, "mean_stress_in_the_plane_GPa": 3.6, "effective_polar_frequency_11_33_per_cm": [389, 340], "ions'_part_of_the_permittivity_33": {"linear": 6.2, "between fields of ±1 MV/cm": 6.2}, "with_the_ions_clamped": {"e33_C_per_m2": -0.57, "C33_GPa": 263}, "ions'_part_of_e33_C_per_m2": {"linear": 2.41, "between strains of ±0.5%": 2.41}}}}, "changes": {"from": "ZnO with Ca on 8.33% of the cation sites, as a (0001) film at 0% biaxial strain", "the wurtzite phase's static permittivity along c": {"r²SCAN+rVV10": 0.78, "r²SCAN": 0.76, "PBEsol": 0.79, "LDA": 0.78, "methods_agree_on_the_sign": "yes"}, "the wurtzite phase's e33, in C/m²": {"r²SCAN+rVV10": 0.34, "r²SCAN": 0.34, "PBEsol": 0.37, "LDA": 0.37, "methods_agree_on_the_sign": "yes"}, "the wurtzite phase's d33 with its plane clamped, in pm/V": {"r²SCAN+rVV10": 3.95, "r²SCAN": 3.9, "PBEsol": 4.17, "LDA": 3.95, "methods_agree_on_the_sign": "yes"}, "the wurtzite phase's thickness coupling kt², in %": {"r²SCAN+rVV10": 6.9, "r²SCAN": 6.7, "PBEsol": 6.8, "LDA": 7.0, "methods_agree_on_the_sign": "yes"}, "the wurtzite phase's C33, in GPa": {"r²SCAN+rVV10": -32, "r²SCAN": -33, "PBEsol": -35, "LDA": -37, "methods_agree_on_the_sign": "yes"}}, "r²SCAN+rVV10_structure_of_the_wurtzite_phase": {"cell_A": [[10.01, 0.0, 0.0], [0.0, 11.558, 0.0], [0.0, 0.0, 10.149]], "fractional_positions": {"Zn": "0.9996 0.0027 0.9988; 0.1656 0.2500 0.9964; 0.0022 0.1674 0.2532; 0.1568 0.4143 0.2444; 0.9935 0.9999 0.5028; 0.1604 0.2519 0.5046; 0.9999 0.1680 0.7493; 0.1650 0.4189 0.7559; 0.9986 0.5010 0.9991; 0.1652 0.7487 0.9975; 0.0027 0.6668 0.2527; 0.1579 0.9143 0.2442; 0.9922 0.4984 0.5031; 0.1582 0.7531 0.5030; 0.0002 0.6650 0.7482; 0.1643 0.9172 0.7566; 0.3327 0.9999 0.0085; 0.5006 0.2476 0.0037; 0.3292 0.1733 0.2473; 0.5067 0.4073 0.2560; 0.5059 0.2431 0.4983; 0.3308 0.1595 0.7549; 0.3335 0.5008 0.0146; 0.4950 0.7529 0.9915; 0.3296 0.6788 0.2488; 0.5038 0.9200 0.2461; 0.5068 0.7526 0.5088; 0.3280 0.6688 0.7515; 0.4994 0.9184 0.7534; 0.6685 0.0004 0.9990; 0.8345 0.2484 0.0012; 0.6703 0.1642 0.2496; 0.8367 0.4103 0.2508; 0.6737 0.9982 0.5019; 0.8330 0.2486 0.5008; 0.6696 0.1599 0.7515; 0.8388 0.4145 0.7522; 0.6676 0.4934 0.0000; 0.8412 0.7541 0.9973; 0.8387 0.9216 0.2508; 0.6776 0.5022 0.5049; 0.8336 0.7502 0.5043; 0.6722 0.6706 0.7586; 0.8364 0.9174 0.7505", "Ca": "0.3314 0.9988 0.4839; 0.4991 0.4135 0.7403; 0.3257 0.5049 0.4734; 0.6674 0.6683 0.2360", "O": "0.0002 0.0057 0.1934; 0.1636 0.2508 0.1917; 0.9983 0.1644 0.4498; 0.1406 0.4080 0.4375; 0.0010 0.0019 0.6993; 0.1683 0.2510 0.7021; 0.0000 0.1677 0.9447; 0.1684 0.4185 0.9538; 0.9955 0.5024 0.1946; 0.1630 0.7497 0.1922; 0.9972 0.6632 0.4495; 0.1427 0.9102 0.4378; 0.0006 0.4992 0.6990; 0.1632 0.7533 0.6994; 0.0009 0.6653 0.9436; 0.1669 0.9171 0.9533; 0.3301 0.0025 0.2097; 0.5017 0.2444 0.1992; 0.3301 0.1876 0.4413; 0.5190 0.4098 0.4567; 0.3305 0.9950 0.7050; 0.4998 0.2262 0.6928; 0.3331 0.1654 0.9519; 0.4960 0.4153 0.9608; 0.3346 0.5012 0.2181; 0.4833 0.7617 0.1845; 0.3333 0.6949 0.4435; 0.5215 0.9101 0.4402; 0.3156 0.5092 0.6931; 0.5010 0.7493 0.7070; 0.3312 0.6636 0.9489; 0.4994 0.9209 0.9494; 0.6705 0.9999 0.1942; 0.8361 0.2459 0.1969; 0.6714 0.1621 0.4456; 0.8328 0.4124 0.4464; 0.6686 0.9951 0.6985; 0.8321 0.2488 0.6977; 0.6674 0.1672 0.9478; 0.8352 0.4140 0.9477; 0.6690 0.4810 0.1940; 0.8537 0.7614 0.1909; 0.6684 0.6661 0.4568; 0.8342 0.9136 0.4468; 0.6857 0.5095 0.7006; 0.8362 0.7523 0.7010; 0.6686 0.6664 0.9603; 0.8346 0.9192 0.9455"}}, "run_times": ["one phase's search with PET-MAD, and its r²SCAN+rVV10 relaxations in our DFT code, 2 runs (96 atoms): 113 to 169 s each on 4 vCPUs (AMD EPYC).", "one phase's r²SCAN+rVV10 relaxations in our DFT code as a clamped film, with starts and steps from PET-MAD (96 atoms): 127 s on 8 vCPUs (Intel Xeon).", "r²SCAN+rVV10 relaxations and responses to fields and strains, for 1 phase, in our DFT code (96 atoms): 112 s on one H100.", "the phases relaxed again in r²SCAN, in our DFT code, with steps from PET-MAD (96 atoms): 188 s on 8 vCPUs (Intel Xeon).", "r²SCAN relaxations and responses to fields and strains, for 1 phase, in our DFT code (96 atoms): 76 s on one H100.", "the phases relaxed again in PBEsol, in our DFT code, with steps from PET-MAD (96 atoms): 92 s on 8 vCPUs (Intel Xeon).", "PBEsol relaxations and responses to fields and strains, for 1 phase, in our DFT code (96 atoms): 69 s on one H100.", "the phases relaxed again in LDA, in our DFT code, with steps from PET-MAD (96 atoms): 100 s on 8 vCPUs (AMD EPYC).", "LDA relaxations and responses to fields and strains, for 1 phase, in our DFT code (96 atoms): 60 s on one H100.", "HSE06 single points in our DFT code, with a search for lower electronic states (96 atoms): 12 s on one H100."]}